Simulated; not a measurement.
{"formula": "HgIn2ICl", "space_group": "C2/m", "property": "orbital make-up of the electronic states", "method": {"name": "r²SCAN+rVV10, with Löwdin's projections of the states", "program": "our DFT code", "known_error": "In our tests on 61 crystals, our DFT code and VASP agreed within 0.05 eV on a centre and 1 point on a share nine times in ten, but another choice of orbitals often changes a share by 10 to 60% of itself, and typically moves a centre by 0.1 eV, or by 0.3 for an early metal's d and 0.7 for a metal's p."}, "notes": ["Our DFT code projects the states on free atoms' orbitals, made orthogonal by Löwdin's method, and our own script averages over energy, so counts and shares are approximate.", "A shell's centre is the mean energy of the middle 80% of its filled states, over all its element's atoms, and its marks are the means around their 10% and 90% points. Its count includes its share of the bonds, so a formally empty shell has one too.", "Energies are from the valence-band top, and states are counted down to −17 eV. A shell may have gaps between its marks, so its centre is a mean and needn't be a level. Weight in a distant band can pull a mark far out, and the centre too.", "The shares of the highest filled and the lowest empty state are means over any states that are degenerate with them. Those within 0.3 eV can differ, since a flatter band nearby can outweigh that state.", "The rest of the states lies in shells that aren't named, such as most elements' outer s, or in no orbital, as between the atoms. Most metals' empty p shells aren't projected on, so their neighbours' counts and shares take in part of that weight.", "These states are calculated without spin–orbit coupling, which would split Hg 5d, I 5p and In 5p.", "The remaining notes are on the crystal's structure and ground state.", "With spin–orbit coupling a gap in r²SCAN+rVV10 is usually too narrow, so it needn't be nearer the real one than the gap without."], "caution": "The crystal's structure or ground state is in some doubt; see the notes after the results.", "values": {"filled_shells": {"Hg 5d": {"electrons_per_atom": 10.0, "centre_eV": -6.49, "lower_mark_eV": -6.7, "upper_mark_eV": -6.2}, "In 5s": {"electrons_per_atom": 1.8, "centre_eV": -3.57, "lower_mark_eV": -6.5, "upper_mark_eV": -0.7}, "In 5p": {"electrons_per_atom": 1.2, "centre_eV": null, "lower_mark_eV": null, "upper_mark_eV": -1.6}, "I 5p": {"electrons_per_atom": 5.2, "centre_eV": -2.79, "lower_mark_eV": -4.9, "upper_mark_eV": -1.3}, "Cl 3p": {"electrons_per_atom": 5.4, "centre_eV": -3.94, "lower_mark_eV": -5.6, "upper_mark_eV": -2.2}}, "shares_within_0.3_eV_of_the_valence_band_top_percent": {"In 5s": 43, "I 5p": 31, "In 5p": 7, "Cl 3p": 5, "the rest": 14}, "shares_within_0.3_eV_of_the_conduction_band_bottom_percent": {"In 5p": 72, "In 5s": 4, "Cl 3p": 3, "I 5p": 3, "the rest": 18}, "shares_of_the_highest_filled_state_percent": {"I 5p": 39, "In 5s": 37, "In 5p": 5, "the rest": 18}, "shares_of_the_lowest_empty_state_percent": {"In 5p": 76, "Cl 3p": 3, "In 5s": 3, "I 5p": 1, "the rest": 16}}, "structure": {"cell": {"a": 13.33, "b": 4.813, "c": 10.231, "beta": 101.54}, "sites": [["Hg", "4i", 0.0177, 0, 0.3286], ["In", "4i", 0.1288, 0, 0.0695], ["In", "4i", 0.3832, 0, 0.387], ["I", "4i", 0.2829, 0, 0.6827], ["Cl", "4i", 0.3493, 0, 0.0929]], "relaxed_in": "r²SCAN+rVV10", "starting_structure": "a calculated one from the Alexandria database"}, "ground_state": {"method": "r²SCAN+rVV10", "program": "our DFT code", "energy_above_hull_meV_per_atom": 53, "magnetic_order": "none"}, "notes_on_the_results": {"notes": ["Part of In 5p lies far down, among the s bands, which pull its lower mark down to −12.6 eV, and can pull its centre too, which comes out at −4.42 eV, so neither is given as a value.", "The remaining notes are on the crystal's structure and ground state.", "At its size, the gap in r²SCAN+rVV10 is typically 20 to 40% too narrow, by our tests, and can be under half the real one."]}, "run_times": {"this_property": ["Our DFT code, r²SCAN+rVV10 single point with density of states (10 atoms, 108 k-points, 864-point k-mesh for the density of states): 50 s on 16 vCPUs (Intel Xeon)."]}}